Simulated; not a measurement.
{"property": "core-level binding energies and their shifts (XPS)", "surface": "bare W(110)", "species": "SiMe3(NMe2) ((dimethylamino)trimethylsilane), adsorbed whole. Its N is bonded to 1 W of the surface.", "structure_from": "r²SCAN+rVV10 in our DFT code relaxed it, after a search with a learned potential. It's the lowest structure found in which the adsorbate stays whole, and its reactions, which may lead lower, weren't searched for. In that functional it lies at -1.38 eV from the clean slab and the free adsorbate.", "series": ["Core levels after adsorption of trimethylsilyl compounds, Me3SiX, on bare W(110), changing the group X", "Core levels after adsorption of SiMe3(NMe2) on the close-packed faces of bare metals, changing the metal", "Core levels after adsorption of SiMe3(NMe2) on the metals, nitrides and oxides that meet in selective deposition, changing the surface"], "slab": "The slab was cut from the bulk crystal, with 4 atomic layers. The lowest 2 are held at the bulk's places. Here its cell has 64 W, Si, 5 C, 15 H and N in all, on 1.13 nm², which makes 0.88 of the added species per nm².", "definition": "A binding energy is the energy that takes one electron out of that atom's core shell, with the other electrons relaxed and the nuclei held, as in the main line of an X-ray photoelectron spectrum (XPS). It counts from the Fermi level. For a shift from a gas, the clean face's work function is added. A shift is this line less the other, so that a positive one is a higher binding energy. Its initial-state part is the change in the depth of the shell's Kohn–Sham level without a hole, and its final-state part is the rest, which is negative where the hole is better screened. Satellites, multiplets and vibrations are left out.", "method": "Plane-wave PAW DFT in VASP 6.6.1, in r²SCAN, RPBE and PBEsol, all on that one structure, with a cutoff of 450 eV, real-space projectors, Gaussian smearing of 0.15 eV, a Γ-centred 3×3 mesh, and the Coulomb kernel cut off across the vacuum. The PAW files are W_sv_GW, Si_GW, C, H and N_GW. Each energy is the difference of two self-consistent total energies, with and without the hole (ΔSCF). The hole is spherical and has no spin, and the rest of the core is frozen. The runs have no spin. The electron goes to the Fermi level. Our own classical correction, for a charge and its mirror image with the calculated dipole, takes out the repulsion of the hole's periodic images. Charges are Bader's, from critic2, and count the hole's own. They're only a rough guide to a shift, since a hole makes its atom's basin swell, and the border between two atoms of one element moves easily. So a species' gain of Bader electrons overstates what the hole draws from the slab, most of all where its atom is bonded to the surface. A bond here is a distance within about 0.4 Å of the sum of two covalent radii.", "scale": "The calculation gives only differences, so each functional is made to match one measured line of each element, which no shift depends on: Si 2p3/2 at 107.1 eV in SiH4 gas (our estimate from the 107.3 eV that Ozaki et al., 2016 give for Si 2p, which we take for the doublet's centre); N 1s at 405.52 eV in NH3 gas (as given by Jana and Herbert, 2023); C 1s at 290.84 eV in CH4 gas (as given by Wang and Chong, 2025); W 4f7/2 at 31.4 eV from the Fermi level in tungsten (as given by the X-Ray Data Booklet).", "known_errors": "Our lab check was on faces of metals, clean and with atoms or small molecules. r²SCAN missed 19 measured shifts of the substrate's own top atoms by 0.07 eV on average, or 20% of their mean size (RPBE by 0.06 eV and PBEsol by 0.06 eV), and by 0.1 at most, and had the right sign in 15 of the 15 of 0.2 eV or more. It missed 34 binding energies by 0.20 eV on average, or 0.05% (RPBE by 0.26 eV and PBEsol by 0.27 eV), and by 0.7 at most. In a change of those from one species or surface to another it missed by 0.29 eV, or 23% of the changes' mean size. That met our own marks. It had no case like this one, with such a species on this sort of substrate, so these values' errors may be larger. On the molecules by which we chose the PAW files, r²SCAN's shifts differed on average from those of all-electron PySCF, whose whole core relaxes, by 0.18 eV for Si (7%; 6 molecules; 0.11 eV in the final-state part alone), 0.04 eV for N (1%; 8 molecules; 0.02 eV in the final-state part alone), 0.05 eV for C (1%; 10 molecules; 0.03 eV in the final-state part alone) and 0.07 eV for W (1%; 4 molecules; 0.03 eV in the final-state part alone). In tests on Al, Cu or Ru, a line moved by 0.02 eV on average and 0.07 at most with the holes twice as far apart, at the same coverage (6 holes, in PBEsol); by 0.01 eV on average and 0.02 at most with a finer k-mesh (6 holes, in PBEsol); by 0.04 eV on average and 0.14 at most with a cutoff of 600 eV and exact projectors (6 holes, in r²SCAN). At the top of a tall species the holes' distance moved one by 0.11 eV. No thicker slab of a metal was tested. No shift of a surface species from a free molecule was checked against measurements, and such a one also has the error of the face's vacuum level. The lines are for this coverage, and include the field of the species in the other cells. In three PBEsol tests outside metals, a quarter of the coverage moved a line by 0.14 to 0.37 eV, or 14 to 27% of the species' change to the vacuum level. A line also depends on its structure: bonds 0.02 Å shorter moved one molecule's Hf 4f by 0.22 eV.", "substrate": {"about": "Its own lines are of a hole in a supercell of 64 atoms of the bulk crystal, at the slab's calculated lattice. The scales' crystals have lattices of their own, so even a pure metal's line can differ a little from the one that sets its scale.", "binding_energy_eV": {"W 4f7/2": {"r²SCAN": 31.39, "RPBE": 31.39, "PBEsol": 31.39}}, "clean_face's_work_function_eV": {"r²SCAN": 4.92, "RPBE": 4.68, "PBEsol": 4.92}, "work_function_with_the_species_in_r²SCAN_eV": 3.44}, "lines": [{"line": "Si 2p3/2", "atom": "Si1", "which_is": "Si in SiMe3(NMe2), bonded to N and 3 C", "atoms_like_it_with_itself": 1, "bond_lengths_ang": {"N": [1.83], "C": [1.86, 1.86, 1.88]}, "height_over_the_clean_face's_outermost_heavy_atom_ang": 3.5, "binding_energy_eV": {"r²SCAN": 101.31, "RPBE": 101.28, "PBEsol": 101.22}, "shifts": [{"from": "free SiMe3(NMe2)'s Si bonded to N and 3 C", "eV": {"r²SCAN": 0.37, "RPBE": 0.17, "PBEsol": 0.28}, "initial-state_part_in_r²SCAN_eV": 2.22, "final-state_part_in_r²SCAN_eV": -1.85}], "in_r²SCAN": {"bader_charge_without_and_with_the_hole_e": [2.83, 2.02], "species'_gain_of_bader_electrons_with_the_hole": 0.41, "correction_for_the_hole's_images_already_included_eV": -0.08}}, {"line": "N 1s", "atom": "N2", "which_is": "N in SiMe3(NMe2), bonded to 2 C and Si, and to W of the surface", "atoms_like_it_with_itself": 1, "bond_lengths_ang": {"C": [1.48, 1.48], "Si": [1.83], "surface W": [2.41]}, "height_over_the_clean_face's_outermost_heavy_atom_ang": 2.5, "binding_energy_eV": {"r²SCAN": 399.62, "RPBE": 399.62, "PBEsol": 399.72}, "shifts": [{"from": "free SiMe3(NMe2)'s N bonded to 2 C and Si", "eV": {"r²SCAN": 0.8, "RPBE": 0.61, "PBEsol": 0.75}, "initial-state_part_in_r²SCAN_eV": 3.3, "final-state_part_in_r²SCAN_eV": -2.5}], "in_r²SCAN": {"bader_charge_without_and_with_the_hole_e": [-1.46, -1.31], "species'_gain_of_bader_electrons_with_the_hole": 0.42, "correction_for_the_hole's_images_already_included_eV": -0.03}}, {"line": "C 1s", "atom": "C3", "which_is": "C in SiMe3(NMe2), bonded to 3 H and N", "atoms_like_it_with_itself": 2, "bond_lengths_ang": {"H": [1.09, 1.1, 1.11], "N": [1.48]}, "height_over_the_clean_face's_outermost_heavy_atom_ang": 2.9, "binding_energy_eV": {"r²SCAN": 285.74, "RPBE": 285.69, "PBEsol": 285.64}, "shifts": [{"from": "free SiMe3(NMe2)'s C bonded to 3 H and N", "eV": {"r²SCAN": -0.5, "RPBE": -0.71, "PBEsol": -0.59}, "initial-state_part_in_r²SCAN_eV": 2.14, "final-state_part_in_r²SCAN_eV": -2.64}], "in_r²SCAN": {"bader_charge_without_and_with_the_hole_e": [0.24, -0.81], "species'_gain_of_bader_electrons_with_the_hole": 0.46, "correction_for_the_hole's_images_already_included_eV": -0.02}}, {"line": "C 1s", "atom": "C4", "which_is": "C in SiMe3(NMe2), bonded to 3 H and Si", "atoms_like_it_with_itself": 3, "bond_lengths_ang": {"H": [1.09, 1.09, 1.09], "Si": [1.88]}, "height_over_the_clean_face's_outermost_heavy_atom_ang": 5.3, "doubt": "With a hole in every cell the work function is under 2 eV, so the species probably draws too many electrons. In one such test, putting the holes twice as far apart cut those by 30%, and the line by 0.11 eV. The hole draws much of an electron from the slab, although it lies over 4 Å above the surface. That state may be weak in a spectrum, whose main line would then lie higher.", "binding_energy_eV": {"r²SCAN": 285.2, "RPBE": 285.12, "PBEsol": 285.11}, "shifts": [{"from": "free SiMe3(NMe2)'s C bonded to 3 H and Si (the one at 289.62 eV in r²SCAN, 1.88 Å from its heavy neighbour)", "eV": {"r²SCAN": 0.49, "RPBE": 0.2, "PBEsol": 0.34}, "initial-state_part_in_r²SCAN_eV": 1.88, "final-state_part_in_r²SCAN_eV": -1.39}], "in_r²SCAN": {"bader_charge_without_and_with_the_hole_e": [-0.66, -1.42], "species'_gain_of_bader_electrons_with_the_hole": 0.55, "correction_for_the_hole's_images_already_included_eV": -0.14}}, {"line": "W 4f7/2", "atom": "W5", "which_is": "surface W bonded to 10 W, and to N of the species", "atoms_like_it_with_itself": 1, "bond_lengths_ang": {"W": "2.74 to 3.19", "species N": [2.41]}, "height_over_the_clean_face's_outermost_heavy_atom_ang": 0.1, "binding_energy_eV": {"r²SCAN": 31.29, "RPBE": 31.29, "PBEsol": 31.3}, "shifts": [{"from": "the substrate's own line", "eV": {"r²SCAN": -0.1, "RPBE": -0.1, "PBEsol": -0.09}, "initial-state_part_in_r²SCAN_eV": 0.09, "final-state_part_in_r²SCAN_eV": -0.19}], "in_r²SCAN": {"bader_charge_without_and_with_the_hole_e": [0.19, -0.39], "correction_for_the_hole's_images_already_included_eV": 0.0}}], "agreement_of_the_functionals": {"shifts_whose_sign_they_agree_on": 4, "shifts_whose_sign_they_disagree_on": 0, "other_shifts_within_0.1_eV_of_zero_in_one_or_more": 1, "their_mean_span": "0.18 eV, or 40% of the shifts' mean size"}, "clean_face's_top_atoms'_binding_energies_in_r²SCAN_eV": ["W bonded to 10 W, 0.0 Å deep: 31.16", "W bonded to 14 W, 2.2 Å deep: 31.40"], "structure": {"about": "In Å, with z along the outward normal. The atoms with lines are numbered, and the rest of the species and the slab's nearest atoms follow.", "cell_ang": [[10.951, 0.0, 0.0], [-3.65, 10.325, 0.0], [0.0, 0.0, 23.0]], "atoms": ["Si1 0.00 0.00 0.00", "N2 1.23 -0.89 -1.03", "C3 1.20 -2.32 -0.65", "C4 0.47 -0.28 1.80", "W5 0.90 -0.66 -3.41", "C 0.06 1.83 -0.29", "H -0.52 2.16 -1.17", "H -0.44 2.33 0.55", "H 1.06 2.25 -0.37", "C -1.71 -0.68 -0.23", "H -2.33 -0.34 0.61", "H -1.77 -1.77 -0.26", "H -2.22 -0.29 -1.13", "H 0.46 -1.33 2.10", "H -0.28 0.23 2.41", "H 1.44 0.14 2.06", "C 2.58 -0.40 -0.66", "H 2.68 0.67 -0.85", "H 3.35 -0.96 -1.24", "H 2.81 -0.61 0.39", "H 0.23 -2.76 -0.86", "H 1.46 -2.47 0.40", "H 1.98 -2.87 -1.22", "W 3.67 -0.65 -3.56", "W 1.82 -3.27 -3.56", "W 0.01 1.93 -3.54", "W -1.83 -0.68 -3.54", "W -0.01 -1.95 -5.70", "W 1.82 0.63 -5.70", "W -0.94 -3.26 -3.57", "W 2.75 1.94 -3.57", "W -0.90 0.62 -5.69", "W 2.72 -1.94 -5.70", "W -2.75 1.92 -3.56", "W 2.73 -5.82 -3.56", "W 6.38 -0.66 -3.55", "W 4.56 -3.25 -3.55"]}, "run_times": ["the ground state of a slab in VASP, in PBEsol and then RPBE and then r²SCAN (86 atoms): 5,293 s on 16 vCPUs (AMD EPYC).", "a core hole of a slab in VASP, in PBEsol and then RPBE and then r²SCAN, 5 runs (86 atoms): 4,199 to 10,666 s each on 16 vCPUs (AMD EPYC)."]}